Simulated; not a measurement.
{"formula": "MnNi2AgN", "space_group": "P4/mmm", "property": "relaxed structure and formation energy", "method": {"name": "r²SCAN", "program": "dft", "known_error": "On magnetic metals in our tests, it missed measured formation enthalpies by 0.08 eV per atom and volumes by 2% on average. Its competing phases and elements may have used any of our builds. Put on one zero, their energies agreed within 0.13 meV per atom in nine of ten, but about one magnetic run in fifty ended in another state."}, "notes": ["A learned potential took the relaxation's first steps, and DFT finished it. No distortion of lower symmetry was looked for, except any that an order of spins or orbitals brings, so the crystal may be unstable against one.", "The hull is built from a list of measured and predicted phases of these elements, in the same method. Most of those were relaxed by a learned potential and then loosely by DFT, which in a few left the potential's cell as it was.", "In our tests the cohesive energies of 22 transition metals missed by 0.4 eV per atom on average, and a compound carries its elements' errors in proportion.", "The states at the Fermi level are averaged over about 0.1 eV.", "Our list of phases has no other structure of this formula, so none was compared.", "r²SCAN can give a metal moments that are too large, or that the real one lacks, and can choose the wrong order."], "values": {"formation_energy_eV_per_atom": -0.163, "energy_above_hull_meV_per_atom": 74, "cohesive_energy_eV_per_atom": 4.2, "band_gap_eV": 0.0, "states_at_fermi_level_per_eV_per_atom": 0.33, "unenhanced_sommerfeld_coefficient_mJ_per_K2_per_mol_of_atoms": 0.78, "density_g_per_cm3": 8.47, "volume_Å3_per_atom": 11.54, "magnetic_order": "antiferromagnetic", "kind_of_order_is_decided_in_this_method": true, "net_moment_μB_per_formula_unit": 0.0, "dimensions_of_bonding": 3, "is_polar": false, "nearest_neighbours_Å": {"Ni–N": 1.92, "Mn–N": 1.95, "Mn–Ag": 2.72}, "neighbours": {"Mn": "2 N at 1.95 Å (180° apart), 4 Ag at 2.72 Å and 8 Ni at 2.74 Å", "Ni": "2 N at 1.92 Å (180° apart), 4 Ni at 2.72 Å, 4 Mn at 2.74 Å and 4 Ag at 2.74 Å", "Ag": "4 Mn at 2.72 Å and 8 Ni at 2.74 Å [cuboctahedron]", "N": "4 Ni at 1.92 Å and 2 Mn at 1.95 Å [NNi₄Mn₂ octahedron]"}, "shortest_distances_of_other_pairs_Å": {"Mn–Mn": 3.85, "Ag–Ag": 3.85}, "lowest_mixture_of_other_formulas": [{"formula": "NiMn2N2", "space_group": "I4/mmm", "share_of_atoms": 0.5, "formation_energy_eV_per_atom": -0.473, "structure_is_from": "the Materials Project"}, {"formula": "Ni", "share_of_atoms": 0.3}, {"formula": "Ag", "share_of_atoms": 0.2}], "energy_above_that_mixture_meV_per_atom": 74}, "structure": {"cell": {"a": 3.849, "c": 3.894}, "sites": [["Mn", "1a", 0, 0, 0], ["Ni", "2e", 0, 0.5, 0.5], ["Ag", "1c", 0.5, 0.5, 0], ["N", "1b", 0, 0, 0.5]], "relaxed_in": "r²SCAN", "before_relaxation": {"source": "a calculated one from the Alexandria database", "space_group": "P4/mmm", "cell": {"a": 3.876, "c": 3.913}, "sites": [["Mn", "1a", 0, 0, 0], ["Ni", "2e", 0, 0.5, 0.5], ["Ag", "1c", 0.5, 0.5, 0], ["N", "1b", 0, 0, 0.5]]}}, "notes_on_the_results": {"notes": ["The formation energy is relative to antiferromagnetic δ-Mn (lower in r²SCAN than its usual form), ferromagnetic fcc Ni, fcc Ag and N₂ molecules."]}, "run_times": {"relaxation_and_ground_state": ["The learned potential PET-OMat, first guess at the structure, which DFT may not use (5 atoms): 10 s on 4 vCPUs (AMD EPYC).", "r²SCAN single point, 12 runs (spin-polarised): from 6 s (5 atoms, 150 k-points) to 35 s (10 atoms, 784 k-points) on 4 vCPUs (AMD EPYC), summing to 2.5 min.", "r²SCAN single point (20 atoms, 160 k-points, spin-polarised, light settings): 17 s on 16 vCPUs (AMD EPYC).", "r²SCAN relaxation (5 atoms, 640 k-points, spin-polarised, 6 steps): 19 s on 4 vCPUs (AMD EPYC).", "r²SCAN relaxation, 2 runs (10 atoms, spin-polarised): 11 s (320 k-points, 5 steps) and 11 s (7×7×7 k-mesh, 6 steps) on 16 vCPUs (AMD EPYC).", "r²SCAN single point with band energies (10 atoms, 784 k-points, bands at 194 k-points, spin-polarised): 16 s on 16 vCPUs (AMD EPYC).", "Together these used 27 vCPU-minutes."]}}